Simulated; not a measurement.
{"formula": "Li2In2SiSe6", "space_group": "Cc", "property": "the gap in a hybrid whose share of exact exchange follows the crystal's screening", "method": {"name": "a dielectric-dependent hybrid, starting from the crystal as relaxed in r²SCAN+rVV10", "program": "dft", "run_in": "DD-r²SCANH with spin–orbit coupling", "in_general": "DD-r²SCANH is r²SCAN with a share 1/ε∞ of exact exchange at every range. Elements beyond Ni bring spin–orbit coupling, except beside some lanthanides. Zero-point motion, narrowing wide gaps by up to 1 eV, is omitted. Allowing for both, over 39 solids (Riemelmoser et al., 2026, Nat. Commun. 17, 8323) its mean error was 0.1 eV for gaps under 4.5 eV and 0.4 above. HSE06 rivals it only below 2 eV. The DFT code gives the permittivity and the levels, and our own scripts find the band edges among them.", "caveats": ["This hybrid has no fitted number, but its authors chose r²SCAN as its base by agreement with measured band gaps, and this crystal may have been among those compared."]}, "values": {"band_gap_by_DD-r²SCANH_in_eV": 2.91, "excess_of_the_least_direct_gap_over_the_band_gap_by_DD-r²SCANH_in_eV": 0, "electronic_permittivity_by_r²SCAN": 5.66}, "structure": {"cell": {"a": 12.67, "b": 7.368, "c": 12.614, "beta": 109.92}, "sites": [["Li", "4a", 0, 0.1016, 0], ["Li", "4a", 0.2102, 0.3007, 0.6654], ["In", "4a", 0.0222, 0.4035, 0.3127], ["In", "4a", 0.3441, 0.0674, 0.0095], ["Si", "4a", 0.2749, 0.2328, 0.2516], ["Se", "4a", 0.0178, 0.2544, 0.4978], ["Se", "4a", 0.1979, 0.2638, 0.0627], ["Se", "4a", 0.2044, 0.0191, 0.8029], ["Se", "4a", 0.2305, 0.4795, 0.335], ["Se", "4a", 0.3959, 0.2364, 0.6222], ["Se", "4a", 0.4635, 0.2485, 0.3021]], "relaxed_in": "r²SCAN+rVV10", "starting_structure": "a measured one from the Crystallography Open Database"}, "notes_on_the_results": {"notes": ["The DFT code calculated the crystal as relaxed in r²SCAN+rVV10, with no atom moved, in the dielectric-dependent hybrid DD-r²SCANH, which here is r²SCAN with 17.7% exact exchange at every range.", "That share is the inverse of the electronic permittivity, which by perturbation theory in r²SCAN is 5.66, the mean of the principal values 5.24, 5.68 and 6.05.", "Band gap in DD-r²SCANH, with spin–orbit coupling: 2.91 eV, direct, at Γ. Without the coupling the band gap is 2.96 eV. The change that the coupling makes was found on a coarser k-mesh."]}, "run_times": {"this_calculation": ["r²SCAN DFPT permittivity and Born charges with their ground state (22 atoms, 30 k-points, 30-point k-mesh for the density and further k-points of its own for the field's response): 79 s on 16 vCPUs (AMD EPYC).", "r²SCAN-based global hybrid single point with band energies (22 atoms, 24 k-points, bands at 2 k-points): 3.0 min on 32 vCPUs (AMD EPYC).", "r²SCAN-based global hybrid single point with band energies (22 atoms, 9 k-points, bands at 5 k-points): 4.0 min on 16 vCPUs (Intel Xeon).", "r²SCAN+SOC single point with band energies (22 atoms, 15 k-points, with a search for the band edges over many further k-points): 68 s on 16 vCPUs (Intel Xeon).", "r²SCAN-based global hybrid+SOC single point with band energies (22 atoms, 9 k-points, bands at 1 k-point): 5.5 min on 32 vCPUs (AMD EPYC).", "Together these used 6.3 vCPU-hours."]}}